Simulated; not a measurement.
{"series": "Liners between two crystals of NbSi2(0001)", "what_changes": "the liner, which is one sheet, a film of about 1 nm, or a few such films", "about": "These values are gathered from the members' own records, and the series may have further members that aren't given here. A pair of members is compared in the methods that have both. The methods disagree on it if two put it in opposite orders, each by more than any stated margin, and it's otherwise too close to tell if one is within that margin. Signs are counted likewise. A percentage is null where the mean size is within the margin. Agreement between methods doesn't show that they're right.", "quantities": [{"quantity": "the specific resistance at 300 K, in fΩ m²", "methods_and_checks": ["Landauer transmission at zero bias between perfect leads, by plane-wave DFT, with every method on one structure. The value is 1/G − (1/G₁ + 1/G₂)/2, where G₁ and G₂ are the ballistic conductances of the two leads alone. This method missed its lab check. On sharp joins of 27 pairs of elemental metals, the main method differed from the resistances measured in cold, mostly sputtered multilayers by a factor of 1.8 on average, with 16 too high, and several off by over threefold. A magnet counted by a quarter of the sum of its two spins' resistances. Without the 4 pairs that mix most in those samples the mean factor was 1.6. Where two pairs' measurements differ by over 75%, it ordered them rightly 83% of the time. Through a layer of h-BN it was many orders of magnitude under the one measurement, whose transferred sheet may not have been in clean contact. We found no usable measurement for a conducting liner, a residue or a compound's join."], "members": [{"member": "4 atomic planes of Ru(0001)", "note": "1:3:1 cells of NbSi2:Ru:NbSi2, with their closest rows 0° apart and strains of up to 1.6%.", "r²SCAN": 5.75, "PBEsol": 5.23, "LAK": 6.26}, {"member": "7 atomic planes of N-terminated TiN(111)", "note": "3:7:3 cells of NbSi2:TiN:NbSi2, with their closest rows of metal or Si atoms 17° apart and strains of up to 3.3%. Other forms, in r²SCAN: 5.36 (0.01 J/m² higher).", "r²SCAN": 5.39, "PBEsol": 5.12, "LAK": 5.62}, {"member": "7 atomic planes of Ta-terminated rock-salt TaN(111)", "note": "3:7:3 cells of NbSi2:TaN:NbSi2, with their closest rows of metal or Si atoms 17° apart and strains of up to 0.6%. These values are for the TaN's ideal Ta face. The lowest form that we found with N moved out from beneath such a face (1 N at the lower face and 1 N at the upper face, where each plane has 7 sites) is 0.32 J/m² lower in r²SCAN (3% of the two interfaces' summed works). Its resistance in fΩ m² is 5.88 in r²SCAN, 5.61 in PBEsol and 5.85 in LAK.", "r²SCAN": 4.57, "PBEsol": 4.42, "LAK": 4.6}], "agreement": {"margin": 0.02, "all methods": {"on_each_member's_sign": {"agree": 3, "disagree": 0}, "on_each_pair's_order": {"agree": 3, "disagree": 0}}, "PBEsol against r²SCAN": {"on_each_member's_sign": {"agree": 3, "disagree": 0}, "on_each_pair's_order": {"agree": 3, "disagree": 0}, "mean_difference": -0.313, "mean_absolute_difference_as_percent_of_the_mean_size": 6.0, "mean_absolute_difference_in_changes_between_members_as_percent_of_their_mean_size": 31.4}, "LAK against r²SCAN": {"on_each_member's_sign": {"agree": 3, "disagree": 0}, "on_each_pair's_order": {"agree": 3, "disagree": 0}, "mean_difference": 0.257, "mean_absolute_difference_as_percent_of_the_mean_size": 4.9, "mean_absolute_difference_in_changes_between_members_as_percent_of_their_mean_size": 40.7}}}, {"quantity": "the work of adhesion (the least, where several interfaces were parted), in J/m²", "methods_and_checks": ["Plane-wave DFT, at 0 K, with the other methods as single points. Works of adhesion missed our lab check, on 12 similar pairs, nearly all with Cu. Clean cells at 0 K differed from the measurements, most of which were made hot, by 99% of their size on average (10 too high)."], "members": [{"member": "4 atomic planes of Ru(0001)", "note": "1:3:1 cells of NbSi2:Ru:NbSi2, with their closest rows 0° apart and strains of up to 1.6%.", "r²SCAN": 5.01, "PBEsol": 5.27, "RPBE": 4.3}, {"member": "7 atomic planes of N-terminated TiN(111)", "note": "3:7:3 cells of NbSi2:TiN:NbSi2, with their closest rows of metal or Si atoms 17° apart and strains of up to 3.3%.", "r²SCAN": 2.65, "PBEsol": 3.29, "RPBE": 2.05}, {"member": "7 atomic planes of Ta-terminated rock-salt TaN(111)", "note": "3:7:3 cells of NbSi2:TaN:NbSi2, with their closest rows of metal or Si atoms 17° apart and strains of up to 0.6%. These values are for the TaN's ideal Ta face. The lowest form that we found with N moved out from beneath such a face (1 N at the lower face and 1 N at the upper face, where each plane has 7 sites) is 0.32 J/m² lower in r²SCAN (3% of the two interfaces' summed works). Parting that form where it has such N takes 4.06 and 4.07 J/m² in r²SCAN, counted to bare TaN that keeps the moved N, and not to the ideal bare face, which mostly lies higher.", "r²SCAN": 4.62, "PBEsol": 4.84, "RPBE": 4.05}], "agreement": {"margin": 0.05, "all methods": {"on_each_member's_sign": {"agree": 3, "disagree": 0}, "on_each_pair's_order": {"agree": 3, "disagree": 0}}, "PBEsol against r²SCAN": {"on_each_member's_sign": {"agree": 3, "disagree": 0}, "on_each_pair's_order": {"agree": 3, "disagree": 0}, "mean_difference": 0.373, "mean_absolute_difference_as_percent_of_the_mean_size": 9.1, "mean_absolute_difference_in_changes_between_members_as_percent_of_their_mean_size": 17.8}, "RPBE against r²SCAN": {"on_each_member's_sign": {"agree": 3, "disagree": 0}, "on_each_pair's_order": {"agree": 3, "disagree": 0}, "mean_difference": -0.627, "mean_absolute_difference_as_percent_of_the_mean_size": 15.3, "mean_absolute_difference_in_changes_between_members_as_percent_of_their_mean_size": 5.9}}}]}